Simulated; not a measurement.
{"formula": "NaIn(AsO4)F", "space_group": "C2/c", "property": "electric field gradients and quadrupole couplings", "method": {"name": "r²SCAN", "program": "dft", "known_error": "In our tests on 74 crystals, 83 quadrupole couplings of various elements lay typically 10% from the measured ones, and within 25% four times in five, though small ones can be far off."}, "notes": ["The gradients are for atoms at rest. Vzz is the tensor's principal value of largest size. A coupling is the size of eQVzz/h, for the isotope's tabulated quadrupole moment Q (Stone, IAEA, INDC(NDS)-0833, 2021). A site's number counts its element's sites in the structure's order.", "Spin–orbit coupling is left out, which can move the gradients at and beside In. In our tests it moved some heavy elements' by next to nothing, and Bi's in Bi₂Se₃ by over half.", "The remaining notes are on the crystal's structure and ground state.", "The gap in r²SCAN is typically 20 to 30% too narrow, by our tests."], "structure": {"cell": {"a": 6.9, "b": 8.952, "c": 7.708, "beta": 115.66}, "sites": [["Na", "4e", 0, 0.3414, 0.25], ["In", "4a", 0, 0, 0], ["As", "4e", 0, 0.6859, 0.25], ["O", "8f", 0.1203, 0.2078, 0.6427], ["O", "8f", 0.1776, 0.4302, 0.9157], ["F", "4e", 0, 0.0952, 0.25]], "relaxed_in": "r²SCAN", "starting_structure": "a calculated one from the Open Quantum Materials Database"}, "values": {"sites": {"Na": {"Vzz_1e21_V_per_m2": 1.68, "asymmetry": 0.34, "isotope": "23Na", "quadrupole_coupling_size_MHz": 4.23, "highest_NQR_line_MHz": 2.16}, "In": {"Vzz_1e21_V_per_m2": 7.93, "asymmetry": 0.29, "isotope": "115In", "quadrupole_coupling_size_MHz": 148, "highest_NQR_line_MHz": 24.5}, "As": {"Vzz_1e21_V_per_m2": -1.6, "asymmetry": 0.17, "Vzz_axis": "along b", "isotope": "75As", "quadrupole_coupling_size_MHz": 12.0, "highest_NQR_line_MHz": 6.05}, "O1": {"Vzz_1e21_V_per_m2": 13.3, "asymmetry": 0.32, "isotope": "17O", "quadrupole_coupling_size_MHz": 8.23, "highest_NQR_line_MHz": 2.42}, "O2": {"Vzz_1e21_V_per_m2": 13.7, "asymmetry": 0.26, "isotope": "17O", "quadrupole_coupling_size_MHz": 8.46, "highest_NQR_line_MHz": 2.51}, "F": {"Vzz_1e21_V_per_m2": 8.89, "asymmetry": 0.55}}}, "ground_state": {"method": "r²SCAN", "program": "dft", "energy_above_hull_meV_per_atom": 0, "magnetic_order": "none"}, "notes_on_the_results": {"notes": ["By Löwdin's projections, As's p orbital along the axis of Vzz holds 0.67 electrons, and the two across it 0.66 each on average. These counts move charge from anions to cations, so they compare only between sites with like neighbours, and to about 0.03 electron. In our tests an imbalance of under 0.2 electron followed the gradient poorly."]}, "run_times": {"this_property": ["r²SCAN single point with electric field gradients (16 atoms, 175 k-points): 9 s on 16 vCPUs (Intel Xeon).", "r²SCAN single point (16 atoms, 175 k-points): 20 s on 16 vCPUs (Intel Xeon).", "Together these used 7.7 vCPU-minutes."]}}